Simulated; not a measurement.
{"formula": "Y2RhIr3Ge4", "space_group": "P-4m2", "property": "electric field gradients and quadrupole couplings", "method": {"name": "r²SCAN", "program": "dft", "known_error": "These runs use's own PAW data, which differ from the ground state's."}, "notes": ["The gradients are for atoms at rest. Vzz is the tensor's principal value of largest size. A coupling is the size of eQVzz/h, for the isotope's tabulated quadrupole moment Q (Stone, IAEA, INDC(NDS)-0833, 2021). A site's number counts its element's sites in the structure's order.", "Spin–orbit coupling is left out, which can move the gradients at and beside Ir. In our tests it moved some heavy elements' by next to nothing, and Bi's in Bi₂Se₃ by over half."], "caution": "Some of these results are doubtful; see the notes after them.", "values": {"sites": {"Y": {"Vzz_1e21_V_per_m2": 3.29, "asymmetry": 0.18}, "Rh": {"Vzz_1e21_V_per_m2": 2.16, "asymmetry": 0.0}, "Ir1": {"Vzz_1e21_V_per_m2": 8.79, "asymmetry": 0.0, "Vzz_axis": "along c", "isotope": "191Ir", "quadrupole_coupling_size_MHz": 173, "highest_NQR_line_MHz": 86.7}, "Ir2": {"Vzz_1e21_V_per_m2": -3.37, "asymmetry": 0.44, "Vzz_axis": "along c (towards a neighbouring Ge)", "isotope": "191Ir", "quadrupole_coupling_size_MHz": 66.5, "highest_NQR_line_MHz": 34.3}, "Ge1": {"Vzz_1e21_V_per_m2": -4.43, "asymmetry": 0.0, "isotope": "73Ge", "quadrupole_coupling_size_MHz": 21.0, "highest_NQR_line_MHz": 3.5}, "Ge2": {"Vzz_1e21_V_per_m2": -4.26, "asymmetry": 0.0, "isotope": "73Ge", "quadrupole_coupling_size_MHz": 20.2, "highest_NQR_line_MHz": 3.37}, "Ge3": {"Vzz_1e21_V_per_m2": -5.87, "asymmetry": 0.36, "isotope": "73Ge", "quadrupole_coupling_size_MHz": 27.8, "highest_NQR_line_MHz": 4.59}}}, "structure": {"cell": {"a": 4.193, "c": 10.07}, "sites": [["Y", "2g", 0, 0.5, 0.2538], ["Rh", "1a", 0, 0, 0], ["Ir", "1b", 0.5, 0.5, 0], ["Ir", "2g", 0, 0.5, 0.6302], ["Ge", "1c", 0.5, 0.5, 0.5], ["Ge", "1d", 0, 0, 0.5], ["Ge", "2g", 0, 0.5, 0.8693]], "relaxed_in": "r²SCAN", "starting_structure": "a calculated one from the Alexandria database"}, "ground_state": {"method": "r²SCAN", "program": "dft", "energy_above_hull_meV_per_atom": 11, "magnetic_order": "none"}, "notes_on_the_results": {"notes": ["By Löwdin's projections in the DFT code, Ir1's d orbitals hold 8.10 electrons, and dxy + dx²−y² − (dxz + dyz)/2 − dz² is −0.15, with z along the axis of Vzz; Ir2's d orbitals hold 8.15 electrons, and dxy + dx²−y² − (dxz + dyz)/2 − dz² is −0.04, with z along the axis of Vzz. These counts move charge from anions to cations, so they compare only between sites with like neighbours, and to about 0.03 electron. A positive imbalance makes Vzz more positive, but uneven p orbitals, which aren't counted, often outweigh it.", "The gradient at Ir1 and Ir2 is less sure than the known error says.", "At Y, Rh, Ge1, Ge2 and Ge3, a coarser mesh of k-points may change the gradient by up to a quarter, or by 0.04 × 10²¹ V/m² where it is small."]}, "run_times": {"this_property": ["r²SCAN single point with electric field gradients (10 atoms, 2,250 k-points): 3.8 min on 4 vCPUs (Intel Xeon).", "r²SCAN single point with electric field gradients on a coarser k-mesh as a check (10 atoms, 1,024 k-points): 50 s on 4 vCPUs (Intel Xeon).", "r²SCAN single point (10 atoms, 486 k-points): 42 s on 4 vCPUs (AMD EPYC).", "Together these used 21 vCPU-minutes."]}}